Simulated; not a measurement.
{"film": "amorphous Ga–Zn oxide (Ga:Zn = 2:1)", "defect": "an oxygen vacancy", "method": "Plane-wave PAW DFT in VASP 6.6.1, with the potentials In_d, Ga_d_GW, Zn, O and H, at 450 eV, in a periodic amorphous cell of about 72 metal atoms, made self-consistent at the one k-point (¼, ¼, ¼). Each run begins with a rough one in PBEsol, which in a charged cell gives a BRMIX warning, as it starts from neutral atoms. Every run is a single point at a structure that r²SCAN relaxed in our DFT code, in a cell that a learned potential had quenched. A defect's structure is a minimum from a search about one site. It needn't be the lowest there, nor its charge the stable one. The cell has one defect for about 100 O, and a uniform background cancels any charge. Its O are matched to the perfect film's by the least movement, which also names any vacant site, and a distance from the defect is from the nearest of that site and its H. r²SCAN and LAK are meta-GGAs, and HSE06 is a screened hybrid. A shift is a core electron's binding energy, as XPS sees it, less its element's mean in the perfect cell. An initial-state shift has no hole, and is that of the depth of r²SCAN's 1s level, for the metals too. A shift with the hole comes from the cost in total energy of taking an electron from one atom's O 1s, In 3d, Ga 2p or Zn 2p shell and out of the cell, while the valence electrons relax, without spin, and the atoms and the other core electrons are held. That cost less the 1s level's depth is set against its mean over eight O, or two atoms of that metal, drawn at random from the perfect cell, and the difference is added to the initial-state shift. A defect's cell is aligned with the perfect one on the levels of the half of the atoms that lie furthest from the defect. The atoms described are any hydroxyl's O, the nearest metal to any H on metal and, where electrons are trapped, the nearby metal or pair of metals whose spheres gain most s electrons in r²SCAN. Beside an H, those must also match the metals that hold the electrons in our DFT code. If that leaves no O or no metal, the most changed one is added, which is that within 4 Å whose 1s level the defect moves most, up or down. In, Ga and Zn count as bonded to O within 2.65, 2.35 and 2.5 Å, and to H within 2.45, 2.2 and 2.25, and H to O within 1.3.", "film's_making": "The film is modelled by 8 cubic, periodic and stoichiometric cells of 168 atoms, with no surface and no hydrogen of their own. A learned potential cooled each from a melt, at 10 K/ps from 1,900 to 700 K, at no pressure. r²SCAN relaxed the cells to zero pressure, though a cube keeps a shear stress of about 1 GPa, and aged them: it put a vacancy (neutral, and +2) or a proton at each O, or a hydride beside each metal atom, relaxed, undid that and relaxed again, and kept any form that was over 0.04 eV lower with no O–O or metal–metal bond. A wider search can still find lower ones. A sputtered or ALD film isn't made so, and its structure may differ.", "known_errors": "An initial-state shift can have the wrong sign beside a defect: in our first 450 or so defects, r²SCAN's hole added 0.4 to 1.0 eV at a hydroxyl, and took 0.3 to 1.0 eV from a metal with trapped electrons, 0.2 ± 0.1 from a hydride's metal and 0.1 ± 0.2 from an O beside a vacancy. Beside a charged defect that was alone, with no free carriers, the shifts would be roughly 0.2 eV higher for each positive charge and lower for each negative one, which can be 100% of them, and that isn't added. The few drawn atoms leave the zero of the shifts with a hole unsure by about 0.04 eV, or 8% of a shift of 0.5 eV. In five defects' cells, a cutoff of 600 eV or four k-points moved r²SCAN's shifts by at most 0.01 eV, or 2% of their mean size. Between gases, such shifts were within about 5% of those of PySCF with all electrons, though each metal had only two or three gases. No larger cell was tried, and no second code has repeated a film.", "lab_check": "Against hydroxyls' measured O 1s shifts in eight crystalline hydroxides and oxyhydroxides, r²SCAN's were 14% (0.16 eV) off on average, mostly too small, which passes our bar of 25%. LAK's and HSE06's were 12% off. In amorphous InGaZnO₄, ZnGa₂O₄ and ZnAl₂O₄, seven separations of O 1s from a metal's line, less the same in that metal's own oxide, were 92% (0.23 eV) off in r²SCAN, which misses that bar, though the sources themselves scatter by 0.1 to 0.3 eV. The shifts of metal–metal bonds in GaSe and InSe had the right sign and were 33% too small, but are too few for a test. No shift at a vacancy or a hydride was checked.", "series": "XPS shifts: oxygen vacancies in amorphous Ga–Zn oxide (Ga:Zn = 2:1)", "cell": {"name": "cell 1, site 101", "atoms_with_no_defect": "Ga48 Zn24 O96", "side_Å": 12.83, "film's_density_g/cm³": 5.08}, "charge": "0", "metals_about_the_vacant_site_in_the_perfect_film": "Ga2Zn", "atoms_within_4_Å_of_the_defect_or_described_below,_by_their_numbers_in_this_cell,_xyz_in_Å": "the vacant site: 0.00 0.00 0.00; Ga 10: 0.63 0.39 1.32; Ga 42: -0.38 -1.61 -0.01; Zn 67: -1.28 1.35 -1.25; O 162: 2.45 -0.04 1.23; O 75: -1.82 -1.75 1.15; O 77: -2.50 -0.16 -1.44; O 142: 0.63 2.18 1.84; O 132: -0.22 -0.25 2.99; O 143: 0.96 -2.75 0.89; O 118: 0.14 1.91 -2.40; Ga 2: -2.21 -0.28 2.27; O 135: -0.57 -2.88 -1.37; O 137: -1.68 2.85 -0.17; Ga 6: 2.60 -1.87 0.96; O 106: -1.93 1.53 2.26; Ga 14: -0.72 3.33 1.31; O 166: 3.69 0.89 -1.07", "atoms": [{"line": "O 1s of atom 142", "is": "the most changed O within 4 Å", "neighbours_(and_how_many_O_each_metal_has)": "Ga at 1.85 Å (4 O), Ga at 1.87 Å (3 O), Zn at 2.17 Å (6 O)", "from_the_defect_Å": 2.92, "in_the_perfect_film": "Ga at 1.85 Å (4 O), Ga at 1.87 Å (4 O), Ga at 2.20 Å (5 O), Zn at 2.28 Å (6 O)", "moved_from_there_Å": 0.25, "initial-state_shift_in_r²SCAN_eV": -0.31, "of_which_the_change_from_the_perfect_film_eV": -0.32, "shift_with_the_hole_eV": {"r²SCAN": -0.58, "LAK": -0.59, "HSE06": -0.58}}, {"line": "Ga 2p of atom 10", "is": "a metal with a share of the trapped electrons", "neighbours": "O at 1.87, 1.87 and 1.98 Å; nearest metal Ga at 2.60 Å", "from_the_defect_Å": 1.51, "in_the_perfect_film": "O at 1.83, 1.85, 1.86 and 1.90 Å; nearest metal Zn at 2.79 Å", "moved_from_there_Å": 0.37, "s_electrons_gained_in_r²SCAN": 0.08, "initial-state_shift_in_r²SCAN_eV": 0.19, "of_which_the_change_from_the_perfect_film_eV": 0.14, "shift_with_the_hole_eV": {"r²SCAN": -0.36, "LAK": -0.35, "HSE06": -0.37}}, {"line": "Ga 2p of atom 42", "is": "a metal with a share of the trapped electrons", "neighbours": "O at 1.85, 1.87 and 1.98 Å; nearest metal Ga at 2.60 Å", "from_the_defect_Å": 1.66, "in_the_perfect_film": "O at 1.82, 1.82, 1.84 and 1.93 Å; nearest metal Ga at 3.14 Å", "moved_from_there_Å": 0.19, "s_electrons_gained_in_r²SCAN": 0.08, "initial-state_shift_in_r²SCAN_eV": 0.15, "of_which_the_change_from_the_perfect_film_eV": 0.14, "shift_with_the_hole_eV": {"r²SCAN": -0.4, "LAK": -0.37, "HSE06": -0.39}}], "other_atoms_within_4_Å": {"columns": "the atom (and its neighbours), its distance from the defect in Å, its initial-state shift in r²SCAN, and the change in that from the perfect film, in eV", "rows": ["Zn 67 (3 O, was 4 O) 2.25 0.63 0.86", "O 162 (Ga3) 2.74 -0.01 -0.08", "O 75 (Ga2Zn) 2.78 -0.25 -0.09", "O 77 (Ga2Zn) 2.89 0.51 0.31", "O 132 (Ga2Zn2) 3.00 -0.12 -0.18", "O 143 (Ga3) 3.05 0.34 -0.17", "O 118 (GaZn2) 3.07 -0.17 0.28", "Ga 2 (5 O) 3.18 -0.57 -0.12", "O 135 (Ga3) 3.24 -0.15 -0.15", "O 137 (GaZn2) 3.32 -0.40 0.11", "Ga 6 (4 O) 3.34 -0.14 -0.09", "O 106 (Ga2Zn) 3.34 -0.69 -0.15", "Ga 14 (4 O) 3.65 -0.52 -0.06", "O 166 (Ga2Zn) 3.94 0.00 0.04"]}, "initial-state_shifts_in_r²SCAN_of_the_cell's_95_O": {"mean_change_from_the_perfect_film_of_the_11_within_4_Å_eV": -0.04, "greatest_eV": {"here": 0.94, "at_the_same_sites_in_the_perfect_film": 0.99}, "number_over_+0.8_eV": {"here": 5, "at_the_same_sites_in_the_perfect_film": 5}}, "mean_seconds_for_one_hole_on_16_vCPUs,_with_the_last_two_starting_from_r²SCAN's_orbitals": {"the start in PBEsol": 217, "r²SCAN": 215, "LAK": 230, "HSE06": 2215}, "run_times": ["r²SCAN ground state, with core levels and field gradients, in VASP, 2 runs (167 to 168 atoms): 538 to 550 s each on 16 vCPUs (Intel Xeon).", "single points with a core hole in r²SCAN, then LAK, then HSE06, in VASP, 3 runs (167 atoms): 2,652 to 3,033 s each on 16 vCPUs (AMD EPYC, Intel Xeon).", "LAK ground state, with core levels and field gradients, in VASP (167 atoms): 741 s on 16 vCPUs (AMD EPYC).", "HSE06 ground state, with core levels and field gradients, in VASP (167 atoms): 2,214 s on 16 vCPUs (Intel Xeon)."]}